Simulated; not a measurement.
{"series": "Ir(C2H4)2(acac)* + O* → Ir(CH3C(O)CC(CH3)O)(C2H4)2* + OH* (acac is acetylacetonate, C5H7O2) on Ir(111)", "what_changes": "the layer that covers the face", "about": "These values are gathered from the members' own records, and the series may have further members that aren't given here. A pair of members is compared in the methods that have both. The methods disagree on it if two put it in opposite orders, each by more than any stated margin, and it's otherwise too close to tell if one is within that margin. Signs are counted likewise. A percentage is null where the mean size is within the margin. Agreement between methods doesn't show that they're right.", "quantities": [{"quantity": "the top above the reactants, in eV", "methods_and_checks": ["Plane-wave PAW DFT. rev-vdW-DF2 made the structures and vibrations, from starts that learned potentials proposed, and r²SCAN+rVV10, optB88-vdW and RPBE are single points on those structures. optB88-vdW is close kin to rev-vdW-DF2, so their agreement shows little. RPBE has no dispersion, so it binds large fragments too weakly, to the slab and to each other. A star marks what is adsorbed. Energies are electronic, with no zero-point energy unless they say so. PET-MAD ran with D3 dispersion. A covered cell keeps its whole layer, and no barrier to getting through that is counted. Against 15 barriers of small molecules on Ru, Rh, Ir and NiAl, derived from measurements (three are those of functionals that match molecular beams, one of them RPBE), the mean absolute error was 0.41 eV (46% of the mean size) in rev-vdW-DF2, 0.50 (55%) in r²SCAN+rVV10, 0.35 (39%) in optB88-vdW and 0.16 (18%) in RPBE. On average rev-vdW-DF2 put the 7 from the gas 0.56 eV (77%) too low, the 5 splittings on the surface 0.29 eV (31%) too low and the 3 recombinations 0.28 eV (22%) too high. In rev-vdW-DF2, 29 differences between them of over 0.2 eV (0.87 on average) were 58% off, and 86% had the right sign. So rev-vdW-DF2 missed our pass mark (0.2 eV and 25%, with differences under 50% off and 85% right in sign). RPBE met it. Trends between faces are barely tested. No measured case had a halogen, a precursor or a large ligand, or was on Mo or a silicide. That check is of clean faces. Among spectators only two values were checked, water's binding among O on Ru and CO's barrier to burning among O on Rh (with 0.44 of a layer, against the measured 0.5), and the mean absolute error was 0.18 eV (20% of the mean size) in rev-vdW-DF2, 0.33 (37%) in r²SCAN+rVV10, 0.18 (21%) in optB88-vdW and 0.27 (30%) in RPBE. These are too few for a pass."], "members": [{"member": "none", "rev-vdW-DF2": 1.45, "r²SCAN+rVV10": 1.55, "optB88-vdW": 1.49, "RPBE": 1.53}, {"member": "O*, 12 in the cell, or 7.4 a nm²", "note": "Its own record lists doubts.", "rev-vdW-DF2": 1.37, "r²SCAN+rVV10": 1.41, "optB88-vdW": 1.39, "RPBE": 1.45}], "agreement": {"margin": 0.05, "all methods but RPBE": {"on_each_member's_sign": {"agree": 2, "disagree": 0}, "on_each_pair's_order": {"agree": 1, "disagree": 0}}, "all methods": {"on_each_member's_sign": {"agree": 2, "disagree": 0}, "on_each_pair's_order": {"agree": 1, "disagree": 0}}, "r²SCAN+rVV10 against rev-vdW-DF2": {"on_each_member's_sign": {"agree": 2, "disagree": 0}, "on_each_pair's_order": {"agree": 1, "disagree": 0}, "mean_difference": 0.07, "mean_absolute_difference_as_percent_of_the_mean_size": 5.0, "mean_absolute_difference_in_changes_between_members_as_percent_of_their_mean_size": 75.0}, "optB88-vdW against rev-vdW-DF2": {"on_each_member's_sign": {"agree": 2, "disagree": 0}, "on_each_pair's_order": {"agree": 1, "disagree": 0}, "mean_difference": 0.03, "mean_absolute_difference_as_percent_of_the_mean_size": 2.1, "mean_absolute_difference_in_changes_between_members_as_percent_of_their_mean_size": 25.0}, "RPBE against rev-vdW-DF2": {"on_each_member's_sign": {"agree": 2, "disagree": 0}, "on_each_pair's_order": {"agree": 1, "disagree": 0}, "mean_difference": 0.08, "mean_absolute_difference_as_percent_of_the_mean_size": 5.7, "mean_absolute_difference_in_changes_between_members_as_percent_of_their_mean_size": 0.0}}}]}